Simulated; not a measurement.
{"formula": "C12H17NO4S", "space_group": "P2_1", "property": "band gap", "method": {"name": "HSE06, without phonons or spin–orbit coupling, but for the values that name the coupling", "program": "dft", "known_error": "In our tests on crystals of molecules or rare-gas atoms, HSE06's gap was 2 to 4.6 eV narrower than our G₀W₀'s and 3.8 narrower than one measured band gap, though 0.3 above one edge of absorption."}, "notes": ["Coordinates of k are in the reciprocal axes of the conventional cell."], "caution": "The crystal's structure or ground state is in some doubt; see the notes after the results.", "structure": {"cell": {"a": 8.489, "b": 7.83, "c": 9.426, "beta": 88.04}, "sites": [["C", "2a", -0.0256, 0, 0.3556], ["C", "2a", 0.0605, 0.9047, 0.2545], ["C", "2a", 0.0415, 0.0395, 0.4845], ["C", "2a", 0.1905, 0.56, 0.6716], ["C", "2a", 0.1729, 0.44, 0.132], ["C", "2a", 0.2126, 0.8508, 0.2816], ["C", "2a", 0.2667, 0.0985, 0.9854], ["C", "2a", 0.1933, 0.9845, 0.512], ["C", "2a", 0.3012, 0.4156, 0.7088], ["C", "2a", 0.2713, 0.2992, 0.1979], ["C", "2a", 0.2789, 0.8907, 0.4106], ["C", "2a", 0.3655, 0.1986, 0.0862], ["H", "2a", -0.0092, 0.3719, 0.8458], ["H", "2a", 0.0564, 0.0679, 0.9106], ["H", "2a", 0.0953, 0.777, 0.784], ["H", "2a", -0.0255, 0.1114, 0.5642], ["H", "2a", 0.236, 0.6263, 0.5772], ["H", "2a", 0.1806, 0.631, 0.8896], ["H", "2a", 0.1943, 0.2157, 0.2616], ["H", "2a", 0.2881, 0.7611, 0.789], ["H", "2a", 0.2776, 0.7757, 0.2026], ["H", "2a", 0.2601, 0.3515, 0.8057], ["H", "2a", 0.3063, 0.3235, 0.6222], ["H", "2a", 0.2435, 0.014, 0.6136], ["H", "2a", 0.42, 0.464, 0.724], ["H", "2a", 0.3962, 0.8459, 0.4333], ["H", "2a", 0.4396, 0.2863, 1.0227], ["H", "2a", 0.4451, 0.1083, 0.1348], ["H", "2a", 0.4871, 0.4855, 0.23], ["O", "2a", 0.0311, 0.456, 0.1787], ["O", "2a", 0.1187, 0.1453, 0.9821], ["O", "2a", 0.2374, 0.5305, 0.0382], ["O", "2a", 0.3237, 0.9839, 0.9113], ["N", "2a", 0.1872, 0.6895, 0.7896], ["S", "2a", 0.4003, 0.3958, 0.327]], "relaxed_in": "r²SCAN+rVV10", "starting_structure": "a measured one from the Crystallography Open Database"}, "values": {"band_gap_eV": 5.21, "gap_type": "indirect", "valence_top_at": "Γ", "conduction_bottom_at": "zone-boundary point k = (0.5, 0, 0.5)", "least_direct_gap_eV": 5.27, "least_direct_gap_at": "zone-boundary point k = (0.5, 0, 0.5)", "band_gap_with_spin_orbit_eV": 5.21}, "ground_state": {"method": "r²SCAN+rVV10", "program": "dft", "energy_above_hull_meV_per_atom": 127, "band_gap_eV": 4.23, "magnetic_order": "none"}, "notes_on_the_results": {"notes": ["Spin–orbit coupling doesn't change the gap in r²SCAN on this structure, and so is taken not to change HSE06's.", "The remaining notes are on the crystal's structure and ground state.", "The crystal's relaxation moved far from the starting structure.", "Its volume ends 10% smaller and its cell's a ends 6% shorter than in the measured structure from which it began. The calculation leaves out thermal and zero-point expansion."]}, "run_times": {"this_property": ["HSE06 single point with band energies (70 atoms, 8 k-points, bands at 5 k-points): 28 s on 16 vCPUs (AMD EPYC).", "r²SCAN single point, 2 runs (70 atoms): 18 s (72 k-points) and 22 s (3×3×3 k-mesh) on 16 vCPUs.", "r²SCAN single point with band energies, 3 runs (70 atoms, 3×3×3 k-mesh): from 11 s (bands at 11 k-points) to 90 s (bands at 69 k-points) on 16 vCPUs, summing to 2.3 min.", "r²SCAN+SOC single point with band energies (70 atoms, 3×3×3 k-mesh, with a search for the band edges over many further k-points): 1.7 min on 16 vCPUs (AMD EPYC).", "Together these used 83 vCPU-minutes.", "Of these, the runs added for a study of the band edges with spin–orbit coupling (methods run: r²SCAN, r²SCAN+SOC) used 76 vCPU-minutes.", "A calculation may also rest on runs that weren't added for it."]}}